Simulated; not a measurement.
{"formula": "Ca5Ge3O11", "space_group": "P-1", "property": "point defect", "of": {"defect": "Li on Ca's site", "site": ["Ca", "2i", 0.0747, 0.4506, 0.7536]}, "method": {"name": "r²SCAN supercell at one k-point, searched from several starting structures in PBEsol, corrected for its size, and set against HSE06's band edges", "program": "VASP 6.6.1, with our DFT code for the band edges and the permittivity, and pydefect 0.10.1 for the correction", "known_error": "Twenty-four acceptors' levels were 0.26 eV from measured ones on average, and mostly too deep, and localised holes were up to 0.8 eV too deep; formation energies were 0.5 eV off for Schottky and Frenkel pairs, nearly all in halides, and a like calculation of neutral oxygen vacancies was 0.8 eV off."}, "notes": ["This Li has no valence electron left to give once the defect's charge is −1, so at +1 the further holes are on the host's atoms. Only the nearest neighbours are listed, so longer bonds may be left out. HSE06 often makes so wide a gap too narrow, by a few tenths of an eV or, in the widest, by over 2 eV, so levels may lie further from one edge or both than is given, and one just inside the true gap may be missed. The edges' error also passes into the formation energies of charged states, and of those with a shallow or localised carrier.", "The remaining notes are on the crystal's structure and ground state.", "The gap in r²SCAN is typically 20 to 30% too narrow, by our tests."], "caution": "Some of these results are doubtful; see the notes after them.", "values": {"host_band_gap_eV": 5.19, "stable_charges": [1, 0, -1], "transition_levels": [{"charges": "+1/0", "above_valence_band_eV": null, "below_conduction_band_eV": null}, {"charges": "0/-1", "above_valence_band_eV": 1.44, "below_conduction_band_eV": 3.75, "kind": "hole localised at the defect"}], "formation_energy_with_fermi_level_at_valence_band_top_eV": {"+1": 1.29, "0": 1.69, "-1": 3.13}, "formation_energy_with_fermi_level_in_mid_gap_eV": 0.54, "growth_for_these_energies": {"favours_the_defect": "most", "chemical_potentials_from_elements_at_0_K_eV": {"Li": -2.97, "Ca": -5.84}, "in_equilibrium_with": ["the phases into which the crystal would decompose, in its place", "O₂ gas at 1000 K and 1 bar", "solid Ca₂GeO₄ from the Materials Project", "solid Li₂GeO₃ from the Materials Project"]}, "unpaired_electrons": {"+1": 0, "0": 1, "-1": 0}, "capture_of_a_carrier": {"charge_before": 0, "captures": "electron", "zero_phonon_line_eV": 3.75, "relaxation_energy_eV": 1.3, "mean_phonon_energy_meV": 53, "huang_rhys_factor": 24.4, "classical_barrier_to_nonradiative_capture_eV": 1.16, "emission_peak_if_radiative_eV": 2.45, "emission_width_at_300_K_eV": 0.7}}, "structure": {"cell": {"a": 6.96, "b": 6.981, "c": 11.019, "alpha": 85.45, "beta": 84.47, "gamma": 77.53}, "sites": [["Ca", "2i", 0.0032, 0.0325, 0.2431], ["Ca", "2i", 0.0747, 0.4506, 0.7536], ["Ca", "2i", 0.2887, 0.7009, 0.0044], ["Ca", "2i", 0.318, 0.6743, 0.4931], ["Ca", "2i", 0.4596, 0.0947, 0.7681], ["Ge", "2i", 0.1939, 0.1828, 0.4636], ["Ge", "2i", 0.2059, 0.2142, 0.0159], ["Ge", "2i", 0.4542, 0.4263, 0.2675], ["O", "2i", 0.0107, 0.6859, 0.8946], ["O", "2i", 0.0251, 0.7118, 0.6051], ["O", "2i", 0.1319, 0.1533, 0.8766], ["O", "2i", 0.1645, 0.1579, 0.621], ["O", "2i", 0.248, 0.5779, 0.2117], ["O", "2i", 0.2834, 0.9664, 0.3873], ["O", "2i", 0.2924, 0.9941, 0.1025], ["O", "2i", 0.3658, 0.3414, 0.4237], ["O", "2i", 0.3742, 0.3612, 0.9633], ["O", "2i", 0.3991, 0.7788, 0.7956], ["O", "2i", 0.4085, 0.4274, 0.6696]], "relaxed_in": "r²SCAN", "starting_structure": "a measured one from the Crystallography Open Database"}, "ground_state": {"method": "r²SCAN", "program": "our DFT code", "energy_above_hull_meV_per_atom": 10, "magnetic_order": "none"}, "notes_on_the_results": {"notes": ["Charges from +3 to −1 were calculated, in a supercell of 114 atoms whose images lie 10.9 Å apart. There, at one mean-value k-point, away from Γ, VASP relaxed 17 defect structures with PBEsol, and then, with r²SCAN, the best at each charge that the defect held. A relaxation stops, often at its first step in the second functional, once it is predicted to gain under 4 meV more in the first or 8 meV in the second, and that gain is counted. One that runs out of steps may have up to 50 meV left. The size correction (after Kumagai and Oba) uses a static permittivity of 8.8 to 12.8 by axis. Of three sites it is on the one that is lowest at a charge of −1, by 0.20 and 0.63 eV in PBEsol. Its other charges were started only there, and on another site its levels may differ. Of the five sites that Ca has, only three were calculated.", "Aligned by the mean electrostatic potential, HSE06's valence-band top lies 0.76 eV below r²SCAN's, and its conduction-band bottom 0.31 eV above r²SCAN's, whose gap is 4.11 eV with the supercell's settings. Unless it is said below, a deep level stays put while those edges move, so its depth changes by that edge's shift.", "The level (+1/0) isn't settled, since if the localised hole comes out too deep, it comes out too near the valence band. The crossing (+1/−1) doesn't depend on that, and lies 0.92 eV above the valence-band top. At the level (0/−1) the hole is localised on a single O (one with 3 Ca and 1 Ge neighbours). Its energy is taken from the orbital that it empties, in the distorted cell with that orbital filled, since r²SCAN would spread it out, and moves with the valence-band top from r²SCAN to HSE06.", "At a charge of −1, it has 4 O at 1.93 to 2.35 Å, where Ca had 6 O at 2.29 to 2.54 Å (of which 2 O are now 2.81 to 3.65 Å away), and lies 0.5 Å off the site, and one O atom has moved 0.8 Å away from the defect's site. At a charge of +1, it has 6 O at 2.06 to 2.43 Å, where Ca had 6 O at 2.29 to 2.54 Å, and lies 0.4 Å off the site, and one O atom has moved 1.2 Å off its site, and two O have formed a bond of 1.50 Å. At a charge of 0 the defect has the localised hole. 77% of its orbital is on one O, with 10% on another O nearby. The first O's bond to Ge, of 1.76 Å, lengthens by 0.06 Å, and its 3 bonds to Ca, of 2.31 to 2.88 Å, lengthen by between 0.11 and 0.28 Å. The O moves 0.20 Å relative to those neighbours.", "These energies put the crystal 10 meV per atom above its competing phases of other formulas, which is within the functional's error, so it is taken as level with them, which narrows the chemical potentials' range or fixes them.", "At a charge of 0 the defect can capture an electron from the conduction-band bottom, which frees 3.75 eV. The atoms then move, by 3.1 amu^½ Å in mass-weighted distance, and give 1.30 eV to phonons, so the emission peaks at 2.45 eV. Of that relaxation, 0.35 eV is the correction for the cell's size, mostly for the ions' polarisation beyond it. The motion and its forces are only those within the cell. By the forces that set off that motion, the phonons' mean energy is 53 meV, and so the Huang–Rhys factor is 24. That makes the band 0.62 eV wide at half its height in the cold, and 0.70 eV at 300 K. The two states' parabolas cross 1.2 eV up, which is the classical barrier to capture without light. Any error in HSE06's gap passes into these energies. Stiff modes rule the phonons' mean energy, so the Huang–Rhys factor is a lower bound. The electron is taken from its band's edge, though by this method it first traps itself in this crystal, by 0.88 eV, which would lower the zero-phonon line by as much. In our tests in GaN, this method's emission peaks were 0.15 to 0.9 eV too low.", "By this method a hole also traps itself in the perfect crystal, by 1.06 eV, so no more than the rest of its depth binds it to the defect.", "These numbers aren't settled, and are only for information. Counted from the valence-band top, the runs put the level (+1/0) at 0.40 eV.", "O₂ is taken as no richer than at 1000 K and 1 bar, and all else is at 0 K. With the Fermi level less than 2.06 eV below the conduction-band bottom its energy is below zero, so it would form until it had pushed the Fermi level back."]}, "run_times": {"this_property": ["Our DFT code, r²SCAN single point (38 atoms, 18 k-points): 9 s on 16 vCPUs (AMD EPYC).", "Our DFT code, HSE06 single point with band energies (38 atoms, 12 k-points, bands at 2 k-points): 4.3 min on 16 vCPUs (AMD EPYC).", "Our DFT code, r²SCAN single point with band energies (38 atoms, 48 k-points, bands at 4 k-points): 20 s on 16 vCPUs (AMD EPYC).", "Our DFT code, r²SCAN DFPT Γ-point phonons, permittivity and Born charges with their ground state (38 atoms, 18 k-points, further k-points of its own for the field's response): 2.5 min on 16 vCPUs (AMD EPYC).", "pydefect, finite-size charge corrections, 27 runs: 2 to 9 s each on 4 vCPUs, summing to 96 s.", "Its runs, timed or not, include those on the perfect crystal, and any on an element, but not those behind its hull of competing phases."]}}